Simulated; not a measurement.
{"material": "amorphous Ta₆₉La₃₁ oxide", "family": "amorphous high-κ oxides", "design": {"base": "Ta", "second": "La", "second_percent": 31, "third": null, "third_percent": 0, "fourth": null, "fourth_percent": 0, "nitrogen": 0}, "nominal_atomic_percent": {"La": 9.72, "O": 68.65, "Ta": 21.63}, "method": "One cell of this glass, which learned potentials quenched from the melt and DFT then relaxed. One cell's values scatter about the glass's. Springs kept the hot anions from pairing. So fast a quench leaves more disorder than a real glass has, and the composition may really crystallise or unmix. VASP then calculated the cells in r²SCAN+rVV10 at one k-point, without spin. A cell counts as relaxed if no force is over 0.15 eV/Å. A learned potential proposes how the ions follow a strain or a field, and directions in which it slides are pinned. That can leave one cell's modulus a fifth too high. The moduli are Voigt's averages, an upper bound. Neighbours are counted within 1.32 times the cation's usual distance to its three nearest anions, and their means are over the cations. The mean bond length averages each kind of bond's median. The formation energy is from the elements' crystals and molecules, whose runs had their own cutoff and k-meshes, with no correction. The electrons' responses are plain r²SCAN's. The spectrum is of independent electrons on a finer mesh, with the empty bands raised by HSE06's shift. Tauc's line is fitted where α is 30,000 to 200,000 per cm, and no gap is given where it ends well below the cells' lowest transitions. The index is at 633 nm, from ε∞ in a finite field, with that spectrum's dispersion.", "check_against_measurements": {"summary": "Against measurements on dense films and bulk glasses of oxides and oxynitrides, this method's mean error, and its root-mean-square error in a change, were: density 1% low and 5% (45 cases); Young's modulus 18% low and 21% (29 cases); index 1% high and 3% (34 cases); dielectric constant κ 3% low and 37% (76 cases); Tauc gap 13% low and 23% (31 cases, and 1 with no value). Over amorphous materials of all sorts, they were 1% high and 2% for 50 bond lengths, and 1% high and 13% for 53 coordination numbers. No formation energy or thermal conductivity was compared.", "properties": {"density": {"bar": "met", "least_change_taken_as_resolved": "12%"}, "Young's modulus": {"bar": "missed, with an error in a change of 21% (23% among films), against a bar of 11% and 64% for predicting no change", "least_change_taken_as_resolved": "26%"}, "refractive index": {"bar": "missed, with an error in a change of 4.1% among films, against a bar of 3.5% and 19% for predicting no change", "least_change_taken_as_resolved": "7%"}, "dielectric constant κ": {"bar": "missed, with an error in a change of 37% (45% among films), against a bar of 15% and 90% for predicting no change", "least_change_taken_as_resolved": "57%"}, "Tauc gap": {"bar": "missed, with an error in a change of 23%, against a bar of 9% and 39% for predicting no change", "least_change_taken_as_resolved": "26%"}, "mean bond length": {"bar": "missed, with an error in a change of 2.7% among films, against a bar of 2% and 22% for predicting no change", "least_change_taken_as_resolved": "4%"}, "mean coordination number": {"bar": "missed, with an error in a change of 13% (15% among films), against a bar of 10% and 69% for predicting no change", "least_change_taken_as_resolved": "17%"}}}, "known_limit": "In the comparison with measurements, five of nine films with much La or Zr had a calculated κ of 1.6 to 1.8 times the measured one, though two of LaLuO₃ had a third too little. So a rise in κ that comes from adding either may not be real.", "atoms_in_the_cell": {"La": 10, "O": 70, "Ta": 22}, "density_g_per_cm3": 7.48, "youngs_modulus_gpa": 96.715, "mean_coordination": 6.562, "mean_bond_length_angstrom": 2.19, "formation_energy_ev_per_atom": -3.308, "static_dielectric_constant": 19.541, "refractive_index": 2.077, "tauc_gap_ev": 4.962, "bulk_modulus_gpa": 87.485, "shear_modulus_gpa": 36.753, "electronic_dielectric_constant": 4.159, "hse06_gap_between_levels_at_gamma_ev": 4.788, "failures": [], "structure_from_the_learned_potential": {"cubic_cell_side_angstrom": 11.379, "positions_angstrom": {"La": [[5.496, 10.772, 7.589], [10.021, 9.251, 2.236], [4.146, 7.531, 9.71], [10.076, 11.322, 10.217], [5.46, 5.597, 3.689], [11.356, 9.247, 6.285], [10.505, 7.225, 10.531], [5.847, 0.443, 3.321], [10.017, 3.681, 10.135], [7.66, 5.831, 7.229]], "O": [[8.188, 10.245, 3.507], [3.452, 6.475, 4.83], [10.893, 0.683, 5.828], [2.238, 3.51, 1.259], [6.176, 10.283, 5.369], [1.596, 5.825, 2.602], [8.528, 5.51, 10.934], [1.749, 7.668, 10.643], [3.794, 9.022, 0.431], [1.905, 10.84, 10.825], [7.745, 11.37, 8.218], [0.575, 4.155, 8.519], [7.373, 3.509, 6.644], [5.871, 1.748, 7.533], [10.782, 10.214, 4.134], [3.986, 7.206, 2.471], [10.657, 2.954, 1.211], [6.188, 3.996, 0.109], [8.576, 3.599, 2.797], [6.262, 7.789, 0.207], [8.156, 1.327, 3.602], [10.015, 3.436, 5.362], [4.376, 4.062, 2.212], [10.509, 5.23, 2.867], [1.909, 1.312, 4.308], [3.578, 3.555, 7.331], [2.884, 3.711, 10.037], [1.011, 1.548, 9.46], [5.321, 4.993, 6.196], [10.479, 1.47, 3.455], [0.234, 7.415, 8.113], [4.428, 5.68, 11.261], [3.392, 6.494, 7.769], [9.724, 5.479, 8.624], [6.979, 7.763, 6.285], [1.015, 3.405, 3.507], [8.779, 1.971, 11.233], [8.38, 1.389, 5.906], [6.37, 6.177, 9.363], [2.038, 10.64, 6.501], [1.555, 8.671, 2.194], [1.358, 5.222, 6.257], [8.637, 9.367, 10.607], [8.802, 7.609, 3.885], [7.791, 5.14, 4.552], [6.183, 2.814, 4.514], [9.924, 6.367, 6.17], [4.23, 10.016, 3.086], [9.707, 1.859, 8.583], [4.391, 1.156, 5.643], [5.934, 9.161, 9.299], [3.881, 1.462, 2.632], [8.917, 9.894, 5.923], [1.106, 7.877, 4.795], [3.05, 1.087, 8.079], [9.5, 7.144, 1.396], [3.665, 3.657, 4.758], [6.353, 10.074, 1.35], [6.573, 0.149, 10.534], [4.717, 2.123, 11.127], [7.042, 1.682, 1.481], [6.225, 8.135, 3.49], [1.329, 2.371, 6.578], [11.231, 9.311, 0.133], [7.1, 5.877, 1.924], [0.252, 10.347, 8.588], [7.347, 2.81, 9.384], [3.326, 9.764, 8.726], [9.68, 0.09, 1.296], [0.095, 5.261, 0.096]], "Ta": [[5.298, 3.016, 6.235], [1.976, 2.913, 8.602], [3.232, 5.357, 6.39], [1.974, 11.01, 8.938], [0.417, 4.418, 1.739], [7.39, 8.9, 4.887], [8.008, 1.756, 7.805], [4.044, 3.881, 0.252], [1.826, 9.122, 0.353], [11.176, 5.811, 7.348], [2.969, 2.93, 3.116], [8.174, 3.178, 4.645], [8.793, 6.049, 2.828], [0.065, 2.264, 4.888], [6.827, 9.613, 10.875], [2.564, 0.952, 6.035], [6.639, 2.015, 11.015], [9.089, 1.816, 1.818], [5.01, 8.795, 2.047], [9.337, 11.369, 4.693], [6.74, 5.842, 11.18], [2.22, 7.291, 3.451]]}}, "structure_relaxed_by_dft": {"cubic_cell_side_angstrom": 11.294, "positions_angstrom": {"La": [[5.484, 10.593, 7.503], [9.99, 9.182, 2.24], [4.082, 7.454, 9.644], [9.991, 11.247, 10.11], [5.418, 5.509, 3.661], [11.17, 9.034, 6.256], [10.489, 7.234, 10.422], [5.802, 0.429, 3.296], [9.933, 3.68, 10.047], [7.51, 5.821, 7.184]], "O": [[8.15, 10.19, 3.491], [3.462, 6.472, 4.796], [10.811, 0.755, 5.834], [2.203, 3.453, 1.256], [6.147, 10.25, 5.28], [1.611, 5.835, 2.529], [8.477, 5.519, 10.787], [1.749, 7.622, 10.6], [3.805, 9.002, 0.417], [1.929, 10.791, 10.719], [7.746, 11.25, 8.178], [0.555, 4.102, 8.439], [7.276, 3.474, 6.61], [5.816, 1.669, 7.483], [10.759, 10.176, 4.13], [3.982, 7.095, 2.385], [10.589, 2.946, 1.199], [6.141, 3.949, 0.104], [8.506, 3.637, 2.787], [6.206, 7.722, 0.229], [8.098, 1.35, 3.578], [9.939, 3.525, 5.404], [4.339, 3.995, 2.204], [10.463, 5.205, 2.888], [1.857, 1.302, 4.243], [3.557, 3.518, 7.302], [2.835, 3.665, 9.975], [0.969, 1.473, 9.357], [5.267, 4.967, 6.171], [10.396, 1.529, 3.477], [0.297, 7.216, 8.134], [4.397, 5.632, 11.182], [3.302, 6.448, 7.702], [9.549, 5.314, 8.384], [6.884, 7.836, 6.345], [1.016, 3.432, 3.504], [8.711, 1.965, 11.135], [8.32, 1.409, 5.857], [6.277, 6.132, 9.272], [1.966, 10.488, 6.478], [1.551, 8.694, 2.213], [1.314, 5.126, 6.133], [8.604, 9.262, 10.515], [8.749, 7.58, 3.874], [7.723, 5.145, 4.565], [6.127, 2.817, 4.462], [9.909, 6.635, 6.126], [4.176, 9.869, 3.122], [9.648, 1.864, 8.513], [4.338, 1.127, 5.564], [5.915, 9.048, 9.224], [3.818, 1.389, 2.578], [8.869, 9.839, 5.901], [1.096, 7.786, 4.761], [3.011, 1.047, 7.977], [9.459, 7.078, 1.388], [3.629, 3.634, 4.74], [6.331, 10.002, 1.372], [6.529, 0.13, 10.457], [4.659, 2.07, 11.041], [6.998, 1.679, 1.478], [6.182, 8.031, 3.501], [1.358, 2.367, 6.515], [11.166, 9.276, 0.136], [7.057, 5.825, 1.887], [0.208, 10.154, 8.551], [7.275, 2.81, 9.298], [3.331, 9.654, 8.657], [9.635, 0.104, 1.307], [0.103, 5.25, 0.074]], "Ta": [[5.238, 2.968, 6.205], [1.953, 2.857, 8.529], [3.191, 5.312, 6.314], [1.939, 10.877, 8.817], [0.44, 4.417, 1.721], [7.371, 8.833, 4.852], [7.941, 1.737, 7.759], [4.005, 3.826, 0.251], [1.845, 9.107, 0.366], [11.05, 5.722, 7.221], [2.931, 2.865, 3.102], [8.107, 3.169, 4.638], [8.74, 5.994, 2.818], [0.073, 2.349, 4.911], [6.795, 9.527, 10.799], [2.515, 0.873, 5.955], [6.588, 1.999, 10.928], [9.038, 1.827, 1.806], [5.0, 8.698, 2.04], [9.312, 0.032, 4.666], [6.682, 5.799, 11.095], [2.241, 7.286, 3.413]]}}, "run_times": ["melt and quench on the learned potential PET-MAD-S 1.6 (with VASP's single points, to correct its pressure), 6 runs (102 atoms): 4,970 to 8,666 s each on 4 vCPUs (AMD EPYC, Intel Xeon).", "r²SCAN+rVV10 relaxation in VASP, 6 runs (102 atoms): 868 to 3,652 s each on 16 vCPUs (AMD EPYC, Intel Xeon).", "r²SCAN response to a field in VASP, 4 runs (102 atoms): 2,252 to 4,340 s each on 16 vCPUs (AMD EPYC, Intel Xeon).", "r²SCAN+rVV10 force constants in VASP, 4 runs (102 atoms): 817 to 1,927 s each on 16 vCPUs (AMD EPYC).", "r²SCAN+rVV10 elastic constants in VASP, with no result: 1,666 s on 16 vCPUs (AMD EPYC).", "HSE06 levels in VASP, 4 runs (102 atoms): 387 to 730 s each on 16 vCPUs (AMD EPYC).", "r²SCAN optical spectrum in VASP, 4 runs (102 atoms): 816 to 1,648 s each on 16 vCPUs (AMD EPYC, Intel Xeon).", "r²SCAN+rVV10 elastic constants in VASP, 5 runs (102 atoms): 1,815 to 3,000 s each on 16 vCPUs (AMD EPYC)."]}